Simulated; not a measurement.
{"formula": "In7AlP8", "space_group": "F-43m", "property": "point defect", "of": {"defect": "C on P's site", "site": ["P", "16e", 0.875, 0.875, 0.875]}, "method": {"name": "r²SCAN+rVV10 supercell at one k-point, searched from several starting structures in PBEsol, corrected for its size, and set against HSE06's band edges", "program": "VASP 6.6.1, with our DFT code for the band edges and the permittivity, and pydefect 0.10.1 for the correction", "known_error": "Twenty-four acceptors' levels were 0.26 eV from measured ones on average, and mostly too deep; formation energies were 0.5 eV off for Schottky and Frenkel pairs, nearly all in halides, and a like calculation of neutral oxygen vacancies was 0.8 eV off."}, "notes": ["Charges from +1 to −1 were calculated, in a supercell of 64 atoms whose images lie 11.7 Å apart. There, at one mean-value k-point, away from Γ, VASP relaxed nine defect structures with PBEsol, and then, with r²SCAN+rVV10, the best at each charge that the defect held. A relaxation stops, often at its first step in the second functional, once it is predicted to gain under 4 meV more in the first or 8 meV in the second, and that gain is counted. One that runs out of steps may have up to 50 meV left. The size correction (after Kumagai and Oba) uses a static permittivity of 12.0. Of two sites it is on the one that is lowest at a charge of −1, by 0.04 eV in PBEsol. Its other charges were started only there, and on another site its levels may differ.", "Only the nearest neighbours are listed, so longer bonds may be left out.", "The remaining notes are on the crystal's structure and ground state.", "The gap in r²SCAN+rVV10 is typically 20 to 30% too narrow, by our tests."], "caution": "Some of these results are doubtful; see the notes after them.", "structure": {"cell": {"a": 11.663}, "sites": [["In", "4a", 0, 0, 0], ["In", "24g", 0.0006, 0.25, 0.25], ["Al", "4b", 0.5, 0.5, 0.5], ["P", "16e", 0.3806, 0.3806, 0.3806], ["P", "16e", 0.875, 0.875, 0.875]], "relaxed_in": "r²SCAN+rVV10", "starting_structure": "an ordered model of a disordered alloy, made by putting other elements into a structure from the Materials Project or the Crystallography Open Database and relaxing it with the learned potential PET-OMat"}, "values": {"host_band_gap_eV": 1.7, "stable_charges": [0, -1], "transition_levels": [{"charges": "0/-1", "above_valence_band_eV": 0.06, "below_conduction_band_eV": 1.64, "kind": "shallow acceptor"}], "formation_energy_with_fermi_level_at_valence_band_top_eV": {"0": 2.97, "-1": 3.03}, "formation_energy_with_fermi_level_in_mid_gap_eV": 2.18, "growth_for_these_energies": {"favours_the_defect": "most", "chemical_potentials_from_elements_at_0_K_eV": {"C": 0.0, "P": -0.7}, "in_equilibrium_with": ["the phases into which the crystal would decompose, in its place", "elemental C", "elemental In", "solid InAlP₂ from Alexandria"]}}, "ground_state": {"method": "r²SCAN+rVV10", "program": "our DFT code", "energy_above_hull_meV_per_atom": 9, "magnetic_order": "none"}, "notes_on_the_results": {"notes": ["Aligned by the mean electrostatic potential, HSE06's valence-band top lies 0.24 eV below r²SCAN+rVV10's, and its conduction-band bottom 0.10 eV above r²SCAN+rVV10's, whose gap is 1.36 eV with the supercell's settings. Unless it is said below, a deep level stays put while those edges move, so its depth changes by that edge's shift.", "The level (0/−1) is shallow: no deeper state of its hole was found by a search that began in PBEsol, and a hydrogen-like model with a calculated band mass of 0.65 free-electron masses binds it by roughly 0.061 eV.", "At a charge of −1, it has 4 In at 2.21 Å, where P had 4 In at 2.53 Å.", "These energies put the crystal 9 meV per atom above its competing phases of other formulas, which is within the functional's error, so it is taken as level with them, which narrows the chemical potentials' range or fixes them.", "With the Fermi level at the valence-band top, the formation energy is 4.20 eV at a charge of +1. By these runs that charge is never stable, and in a larger cell the defect may not keep it."]}, "run_times": {"this_property": ["Our DFT code, r²SCAN single point, 2 runs (16 atoms): 6 s (3×3×3 k-mesh) and 10 s (5×5×5 k-mesh) on 4 vCPUs (AMD EPYC).", "Our DFT code, r²SCAN single point with band energies, 3 runs (16 atoms): from 11 s (3×3×3 k-mesh, bands at 2 k-points) to 17 s (4×4×4 k-mesh, bands at 4 k-points) on 4 vCPUs (AMD EPYC), summing to 42 s.", "Our DFT code, HSE06 single point (16 atoms, 4×4×4 k-mesh): 47 s on 16 vCPUs (AMD EPYC).", "Our DFT code, r²SCAN DFPT Γ-point phonons, permittivity and Born charges with their ground state (16 atoms, 4×4×4 k-mesh, 4×4×4 k-mesh for the density and further k-points of its own for the field's response): 74 s on 16 vCPUs (AMD EPYC).", "pydefect, finite-size charge corrections, 8 runs: 2 to 3 s each on 4 vCPUs, summing to 18 s.", "Its runs, timed or not, include those on the perfect crystal, and any on an element, but not those behind its hull of competing phases."]}}